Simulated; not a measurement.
{"formula": "GeSi", "crystal": "ordered SiGe", "space_group": "F-43m", "property": "how much a point defect lowers the lattice thermal conductivity", "of": {"defect": "Er on Si's site", "site": "4c (0.25, 0.25, 0.25)", "charge": 1, "unpaired_electrons": 0, "guest's_distance_from_that_site_in_r²SCAN_Å": 0.81, "masses_amu": {"Er": 167.3, "Si": 28.1}, "1e20_per_cm3_as_percent_of_the_atoms": 0.21}, "series": ["Defects on Si's site in ordered SiGe, at a charge of +1, as scatterers of heat", "Er on Si's site in ordered SiGe, at each charge, as a scatterer of heat", "Er on Si's site in different crystals, at a charge of +1, as a scatterer of heat"], "method": {"programs": "VASP 6.6.1 for the forces, phono3py 4.13 for three-phonon scattering and the Boltzmann equation, FourPhonon 1.3 for four-phonon scattering, and our own scripts for the sum over the three lowest branches, isotope scattering (by Tamura's formula), relaxations, force constants and T-matrix", "steps": ["The defect's spin and starting structure were taken from a separate search of ours in VASP, among several structures. By that search's energies in r²SCAN, set against HSE06's band edges, this is its stable charge for Fermi levels from 0 to 0.28 eV above the valence-band top, in a gap of 1.09 eV.", "It was relaxed in r²SCAN in supercells of 64 and 216 sites, and from r²SCAN's structure in HSE06 and in PBEsol in 64, each at that method's own lattice constants, in a uniform background charge. Since one k-point can distort a defect in the small supercell, r²SCAN relaxed it there with 4 symmetric ones, and the force that one alone then leaves was taken out of the other two methods' relaxations. Its distances and stretching constants are given for the large supercell in r²SCAN, and for the small one in the other two.", "In each of those, force constants were calculated for the guest and its first neighbours, and for any far-moved or spin-bearing atoms and their neighbours, by moves of ±0.02 Å, with symmetry used for equivalent atoms. In r²SCAN's small supercell that was done for the nearest 19 atoms, out to about the second neighbours, and every method takes the outer ones' part from there. HSE06 and PBEsol take the change from the small supercell to the large one from r²SCAN. Further out, to about 11 Å, the change in the force constants comes from the defect's strain and the pure crystal's third-order constants.", "Each phonon's rate of scattering is the T-matrix's, which holds to all orders for one defect in an endless crystal (after Mingo and others, 2010). It's averaged over the defect's orientations, multiplied by the concentration, and added to the phonon's other rates. A rate that is given for a frequency is a weighted mean over the phonons within about 12% of it, each scaled to it as the fourth power (or within about 20% and as the square, for the pure crystal's). So near a sharp resonance it can be far from the rate at that very frequency. Mass and bonds interfere, so their separate parts don't add up to the whole. A resonance here is a frequency at which one scattering channel's phase shift rises through an odd multiple of π/2, where that channel scatters as strongly as it can. It may be sharp or very broad, and is counted only if the shift goes on by at least 0.1π before it falls back. The shifts are found with the crystal's spectrum smoothed over about 0.2% of its highest frequency, so a resonance that needs a sharper feature of that spectrum, such as a flat band's edge, isn't counted. In 200 tests on coarser grids of frequencies and wavevectors, 96% gave the same result within 3%. In the others the lowest resonance moved by up to 60%, or was found on only one grid.", "The pure crystal was relaxed in each method, at 0 K and with no thermal expansion. HSE06's was relaxed in r²SCAN with the hybrid's change in the forces and stress added, as found in a supercell of 64 atoms.", "Its harmonic force constants come from moving each atom by ±0.02 Å, in r²SCAN in a supercell of 216 atoms. HSE06's and PBEsol's are those, plus the method's own difference from r²SCAN in 64 atoms. Each supercell has one k-point, away from Γ, and a cutoff of 420 eV. The host's Ge has its d shell in the PAW core. The dipoles' long-range part has VASP's Born charges in PBEsol, and the electronic permittivity in r²SCAN from our DFT code.", "Its third- and fourth-order constants were fitted to the forces in small, randomly shaken supercells, in r²SCAN and in PBEsol. HSE06 has no fit of its own. It takes r²SCAN's, with the third order multiplied by 1.01, the ratio of the two methods' cubic forces in one shaken supercell.", "The conductivity is the lattice's alone, with three-phonon, four-phonon and natural isotope scattering, and is a mean over directions unless one is named. Relaxation times were summed over a mesh of 29,791 wavevectors, except in the three lowest branches, which our own script summed over 6,000 distinct ones that crowd towards Γ. There the three- and four-phonon rates are interpolated, with the three-phonon ones near Γ calculated on meshes two and four times as fine. For longer waves than were calculated, both are taken to fall as the square of the frequency. What the full solution of the Boltzmann equation adds to the relaxation times' result was taken from a mesh of 9,261 wavevectors, and the tunnelling between branches was added."], "known_error": "This method missed our pass mark against measurements at 300 K. For 11 impurities that give few free carriers, r²SCAN's added thermal resistivity is typically off by a factor of 1.6, either way, where the mark was 1.5. The worst three are off by 2.5 to 3, and the conductivity itself typically by 22%. Of 21 pairs of their samples that differ clearly, 15 are in the right order. A twelfth impurity gave no result. It's much worse for dopants that give free carriers. For five in Si, 3C-SiC and GaN, the measured added resistivity is typically four times r²SCAN's, and can be far more, probably because the carriers' own scattering is left out. So these values aren't those of a crystal with that many free carriers. The change in the force constants is cut off beyond the nearest atoms, in every method alike. Against r²SCAN's own forces for a frozen sound wave, on ten dopants, that put the bonds' part of the scattering off by about 10% in the middle of the acoustic band, and by a typical factor of 1.5 (2.7 at worst) at the lowest frequencies tested, either way. Against published calculations of 12 defects, r²SCAN's added resistivity is within 40% for nine. For three shallow dopants it's about two to four times smaller than theirs, which we haven't explained."}, "results": {"r²SCAN": {"mean_conductivity_at_300_K_without_free_carriers_W_per_m_K": {"pure": 128, "1e17 per cm³": 125, "1e18 per cm³": 112, "1e19 per cm³": 71.9, "1e20 per cm³": 28.6, "1e21 per cm³": 10.3}, "defects_per_cm3_that_lower_it_by": {"a tenth": 7.1e+17, "half": 1.4e+19}, "with_1e20_defects_per_cm3": {"fall_at_300_K_percent": 78, "added_thermal_resistivity_at_300_K_m_K_per_kW": 27, "conductivity_at_300_K_with_part_of_the_scattering_W_per_m_K": {"the change of mass alone": 47.5, "the change of the bonds alone": 36.3}, "other_conductivities_W_per_m_K": {"at 200 K": {"pure": 194, "with_defects": 39.3}, "at 400 K": {"pure": 95.0, "with_defects": 23.8}, "at 600 K": {"pure": 61.1, "with_defects": 18.7}, "with boundaries that limit free paths to 20 nm, at 300 K": {"pure": 10.5, "with_defects": 6.43}, "with boundaries that limit free paths to 100 nm, at 300 K": {"pure": 29.5, "with_defects": 11.1}, "with boundaries that limit free paths to 1000 nm, at 300 K": {"pure": 73.1, "with_defects": 15.5}}, "below_which_half_of_the_heat_is_carried_by_relaxation_times_at_300_K": {"frequency_THz": {"pure": 2.1}, "free_path_nm": {"pure": 780}}, "mean_scattering_rates_of_phonons_at_300_K_per_ns": {"0.5 THz": {"by_the_defects": 0.12, "by_their_mass_alone": 0.038, "by_their_bonds_alone": 0.071, "in_the_pure_crystal": 0.74}, "1 THz": {"by_the_defects": 6.2, "by_their_mass_alone": 0.8, "by_their_bonds_alone": 1.3, "in_the_pure_crystal": 1.9}, "1.5 THz": {"by_the_defects": 150, "by_their_mass_alone": 7.6, "by_their_bonds_alone": 11, "in_the_pure_crystal": 2.6}, "2 THz": {"by_the_defects": 48, "by_their_mass_alone": 92, "by_their_bonds_alone": 120, "in_the_pure_crystal": 4.0}, "3 THz": {"by_the_defects": 130, "by_their_mass_alone": 56, "by_their_bonds_alone": 130, "in_the_pure_crystal": 22}, "4 THz": {"by_the_defects": 110, "by_their_mass_alone": 34, "by_their_bonds_alone": 100, "in_the_pure_crystal": 33}}}, "lowest_resonance": {"frequency_THz": 1.2}, "the_guest's_neighbours": [{"to": "2 Ge", "distance_Å": 2.68, "stretching_constant_eV_per_Å2": 6.5}, {"to": "2 Ge", "distance_Å": 2.82, "stretching_constant_eV_per_Å2": 5.1}], "Si's_neighbours_in_the_pure_crystal": [{"to": "4 Ge", "distance_Å": 2.4, "stretching_constant_eV_per_Å2": 7.3}], "principal_stiffnesses_against_moving_that_atom_alone_eV_per_Å2": {"Er": [4.5, 7.0, 14.3], "Si in the pure crystal": [13.1, 13.1, 13.1]}}, "HSE06": {"mean_conductivity_at_300_K_without_free_carriers_W_per_m_K": {"pure": 133, "1e17 per cm³": 131, "1e18 per cm³": 117, "1e19 per cm³": 74.6, "1e20 per cm³": 30.0, "1e21 per cm³": 11.0}, "defects_per_cm3_that_lower_it_by": {"a tenth": 7.2e+17, "half": 1.4e+19}, "with_1e20_defects_per_cm3": {"fall_at_300_K_percent": 77, "added_thermal_resistivity_at_300_K_m_K_per_kW": 26, "conductivity_at_300_K_with_part_of_the_scattering_W_per_m_K": {"the change of mass alone": 50.4, "the change of the bonds alone": 38.2}, "other_conductivities_W_per_m_K": {"at 200 K": {"pure": 203, "with_defects": 41.8}, "at 400 K": {"pure": 99.5, "with_defects": 24.8}, "at 600 K": {"pure": 64.4, "with_defects": 19.4}, "with boundaries that limit free paths to 20 nm, at 300 K": {"pure": 10.7, "with_defects": 6.44}, "with boundaries that limit free paths to 100 nm, at 300 K": {"pure": 30.5, "with_defects": 10.9}, "with boundaries that limit free paths to 1000 nm, at 300 K": {"pure": 75.5, "with_defects": 15.4}}, "below_which_half_of_the_heat_is_carried_by_relaxation_times_at_300_K": {"frequency_THz": {"pure": 2.2}, "free_path_nm": {"pure": 810}}, "mean_scattering_rates_of_phonons_at_300_K_per_ns": {"0.5 THz": {"by_the_defects": 0.12, "by_their_mass_alone": 0.037, "by_their_bonds_alone": 0.068, "in_the_pure_crystal": 0.68}, "1 THz": {"by_the_defects": 4.7, "by_their_mass_alone": 0.78, "by_their_bonds_alone": 1.2, "in_the_pure_crystal": 1.9}, "1.5 THz": {"by_the_defects": 90, "by_their_mass_alone": 7.3, "by_their_bonds_alone": 39, "in_the_pure_crystal": 2.6}, "2 THz": {"by_the_defects": 66, "by_their_mass_alone": 89, "by_their_bonds_alone": 89, "in_the_pure_crystal": 3.8}, "3 THz": {"by_the_defects": 140, "by_their_mass_alone": 57, "by_their_bonds_alone": 140, "in_the_pure_crystal": 22}, "4 THz": {"by_the_defects": 120, "by_their_mass_alone": 34, "by_their_bonds_alone": 100, "in_the_pure_crystal": 30}}}, "lowest_resonance": {"frequency_THz": 1.3}, "the_guest's_neighbours": [{"to": "2 Ge", "distance_Å": 2.69, "stretching_constant_eV_per_Å2": 6.3}, {"to": "2 Ge", "distance_Å": 2.83, "stretching_constant_eV_per_Å2": 5.1}], "Si's_neighbours_in_the_pure_crystal": [{"to": "4 Ge", "distance_Å": 2.4, "stretching_constant_eV_per_Å2": 7.7}], "principal_stiffnesses_against_moving_that_atom_alone_eV_per_Å2": {"Er": [4.6, 7.1, 13.9], "Si in the pure crystal": [13.5, 13.5, 13.5]}}, "PBEsol": {"no_result": "Relaxed in PBEsol with one k-point, it left r²SCAN's structure, so it was relaxed again with 4 symmetric ones. Its force constants, which have one k-point, then leave a distortion unstable, along which it gains under 1 meV with the symmetric ones. So that is probably the single k-point's doing, and no harmonic scattering rates can be given."}}, "agreement": "At 300 K, 1e20 of these defects per cm³ lower the mean conductivity by 78% in r²SCAN and 77% in HSE06. So the methods agree closely on the added resistivity, whose largest value is 1.05 times the smallest. Beside that of the Si that it replaces, the guest's mean stiffness is 34% lower in r²SCAN and 37% lower in HSE06. In r²SCAN the changes of mass and of the bonds scatter about equally; in HSE06 the change of the bonds alone scatters more than that of mass. The lowest resonance is at 1.2 THz in r²SCAN and 1.3 THz in HSE06.", "structure": {"host": {"cell_in_Å": {"r²SCAN": {"a": 5.553}, "HSE06": {"a": 5.546}, "PBEsol": {"a": 5.56}}, "sites_in_r²SCAN": [["Ge", "4a", 0.0, 0.0, 0.0], ["Si", "4c", 0.25, 0.25, 0.25]], "starting_structure": "a calculated one from the Materials Project"}, "the_guest's_place_in_r²SCAN_as_fractions_of_the_cell": [0.25, 0.396, 0.25], "nearby_atoms_in_r²SCAN_in_Å_from_the_guest_with_x_along_a_and_y_in_the_plane_of_a_and_b": [["Er", 0.0, 0.0, 0.0], ["Ge", -1.81, 0.81, 1.81], ["Ge", 1.81, 0.81, -1.81], ["Ge", -1.33, -2.1, -1.33], ["Ge", 1.33, -2.1, 1.33], ["Si", 2.84, 1.98, 0.0], ["Si", 0.0, 1.98, -2.84], ["Si", -2.84, 1.98, 0.0], ["Si", 0.0, 1.98, 2.84], ["Ge", -1.37, 3.34, -1.37], ["Ge", 1.37, 3.34, 1.37], ["Si", -2.78, -0.85, -2.78], ["Si", 2.78, -0.85, 2.78], ["Si", 2.91, -0.92, -2.91], ["Si", -2.91, -0.92, 2.91]]}, "notes": {"on all the methods": ["These values are for this defect alone, spread at random, with no clusters or precipitates. The higher concentrations may be far more than the crystal can dissolve.", "A charged defect comes with free carriers or with other defects that balance its charge, and their own scattering is left out, as is any heat that carriers conduct. For a shallow dopant, the free carriers can scatter more than the dopant does.", "The 4f electrons of Er are held in the core, as many as Er³⁺ has.", "In r²SCAN the guest has moved 0.8 Å off the site of the Si that it replaces, so it isn't a plain substitution.", "Spin–orbit coupling is left out.", "In r²SCAN, the added resistivity at 1e20 per cm³ changes by 2% without the finest mesh of wavevectors, by relaxation times, and by 0.3% if the second neighbours' own force constants come from the strain alone.", "The real material's atoms are disordered, which scatters phonons strongly. This ordered model conducts much better, so a defect lowers its conductivity by a larger share.", "The pure crystal's own force constants and scattering rates were calculated once beforehand, in 105 core-hours, which the runs below leave out.", "VASP prints its BRMIX warning once in a charged cell's first, rough run, since that starts from neutral atoms' density. That one is harmless."], "on r²SCAN": ["Its highest filled level lies only 0.30 eV below the lowest empty one of that spin. The force constants are sensitive to that gap, and phonons may also scatter by exciting the electrons, which is left out.", "Left free, it lost some of the symmetry of r²SCAN's structure in the small supercell, but gained only 11 meV by that. The single k-point lacks that symmetry too and is the likely cause, so it was relaxed again with the symmetry held, and that is the structure used."]}, "run_times": ["r²SCAN relaxation in VASP, 3 runs (64 to 216 atoms): 321 to 1,421 s each on 32 vCPUs (AMD EPYC).", "r²SCAN relaxation in VASP (64 atoms): 71 s on 16 vCPUs (AMD EPYC).", "r²SCAN force constants in VASP (64 atoms): 1,419 s on 16 vCPUs (Intel Xeon).", "the change in the force constants, and the supercell's stability, 7 runs: 1 to 3 s each on 4 vCPUs (AMD EPYC, Intel Xeon).", "r²SCAN force constants in VASP, 11 runs (216 atoms): 843 to 2,050 s each on 32 vCPUs (AMD EPYC, Intel Xeon).", "the change in the force constants, matched between the supercells, 2 runs: 2 s each on 4 vCPUs (Intel Xeon).", "the T-matrix, and the Boltzmann equation in phono3py, 2 runs: 284 to 432 s each on 16 vCPUs (AMD EPYC).", "the scattering's phase shifts, for any resonances, 2 runs: 62 to 105 s each on 16 vCPUs (AMD EPYC).", "HSE06 relaxation in VASP (64 atoms): 955 s on 16 vCPUs (AMD EPYC).", "HSE06 force constants in VASP, 2 runs (64 atoms): 848 to 12,171 s each on 16 vCPUs (AMD EPYC).", "PBEsol relaxation in VASP, 5 runs (64 atoms): 30 to 275 s each on 16 vCPUs (AMD EPYC, Intel Xeon).", "PBEsol force constants in VASP, 3 runs (64 atoms): 491 to 1,063 s each on 16 vCPUs (AMD EPYC, Intel Xeon).", "PBEsol relaxation in VASP, 4 runs (64 atoms): 108 to 577 s each on 32 vCPUs (AMD EPYC, Intel Xeon)."]}